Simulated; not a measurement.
{"formula": "Zr6MnAl2", "space_group": "P-62m", "property": "magnetocrystalline anisotropy and orbital moments", "method": {"name": "r²SCAN with spin–orbit coupling, in the projected form, by second variation, summed by tetrahedra", "program": "dft", "known_error": "On 20 ferromagnetic metals in our tests, given their measured structures and orders, it had the measured easy direction for 16 and the anisotropy constant within a factor of two for 10, but another order can reverse its sign. r²SCAN has no unique form for spins that can tilt. On 60 random magnets with small cells, in the DFT code but with smearing, older PAW data and coarser k-meshes, the spin–orbit part in its multicollinear form, which we trust less, differed from the projected form's by a median of 21%, and had the other sign for 6. In the projected form, second variation came within 10% of self-consistent runs for 56 of the 58 of those that had both."}, "notes": ["The anisotropy is for 0 K, and includes the dipolar energy. We haven't tested the orbital moments against measurements.", "An element's sites are numbered as they come in the structure.", "The remaining notes are on the crystal's structure and ground state.", "r²SCAN can give a metal moments that are too large, or that the real one lacks, and can choose the wrong order."], "structure": {"cell": {"a": 7.978, "c": 3.378}, "sites": [["Zr", "3f", 0.3894, 0, 0], ["Zr", "3g", 0.7377, 0, 0.5], ["Mn", "1a", 0, 0, 0], ["Al", "2d", "1/3", "2/3", 0.5]], "relaxed_in": "r²SCAN", "starting_structure": "a calculated one from the Alexandria database"}, "values": {"anisotropy_constant_MJ_per_m3": 0.044, "anisotropy_energy_meV_per_magnetic_atom": 0.052, "easy_axis": "c", "hard_axis": "[120]", "direction_is_clear_of_the_k_point_error": true, "orbital_moments_μB": {"spins along c": {"Zr1": -0.013, "Mn": 0.002}, "spins along a": {"Zr1": -0.012, "Mn": -0.003}}}, "ground_state": {"method": "r²SCAN", "program": "dft", "energy_above_hull_meV_per_atom": 60, "magnetic_order": "antiferromagnetic"}, "notes_on_the_results": {"notes": ["In the calculated order, spins are opposed in all of the Mn–Mn pairs at 3.38 Å. The real crystal's pattern can be another.", "Spin–orbit coupling is added to the collinear state by second variation. In r²SCAN the spin moments within atomic spheres are Zr1 ±0.36 and ±0.22; Mn ±2.86 μB. The magnetic atoms are taken to be those of Mn.", "The easiest direction is c. Spins along a cost 0.052 meV per magnetic atom more, and along [120], the hardest, 0.063. The barrier between the first two is K = 0.044 MJ/m³, to within about 0.005 from the k-points and how they are summed. The order has less symmetry than the crystal, and this is for the domain whose spins are reversed by the shortest step along [110] and kept by that along a.", "In meV per magnetic atom, the energy along a less that along c is made of +0.067 from spin–orbit coupling in second variation with smearing, −0.001 from removing the smearing and −0.014 from the dipolar fields between the atoms (without a sample's shape). Half the change in each element's spin–orbit energy is Zr +0.060, Mn +0.011, Al −0.002. That splits what two elements cause together equally between them, and would add up to the first part if second order were exact.", "Orbital moments are means over a site's atoms, projected on orthogonalised (Löwdin) atomic orbitals, in second variation, and positive where parallel to the atom's spin.", "The dipolar part is summed over the spin density of the run without spin–orbit coupling. It leaves out each atom's field on itself, taking an atom to be all the points that lie nearest to it. With touching spheres as the atoms, it would be −0.010 meV per magnetic atom, in place of −0.014.", "In its projected form, r²SCAN sees the spin density only along the direction that is being tested, so a tilt of the spins away from that direction has no exchange field.", "The finest k-mesh has 1,080 points. The directions' energies are summed on it by tetrahedra, which have no smearing but converge more slowly with the k-mesh. The density, the spin and orbital moments and the elements' shares have a Gaussian smearing of 0.1 eV. The PAW data and the cutoff, of 528 eV, are the defaults of the DFT code."]}, "run_times": {"this_property": ["r²SCAN single point (18 atoms, 135 k-points, spin-polarised): 65 s on 8 vCPUs (Intel Xeon).", "NumPy and SciPy, dipolar sum over the spin density: 11 s on 8 vCPUs (Intel Xeon).", "r²SCAN single point with force-theorem magnetic anisotropy, continued from the converged state (18 atoms, 135 k-points, 1,080-point k-mesh for the non-self-consistent bands, spin-polarised): 9.6 min on 8 vCPUs (Intel Xeon).", "Together these used 87 vCPU-minutes."]}}